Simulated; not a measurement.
{"formula": "Pr3AsS5Cl2", "space_group": "Cc", "property": "surface energy and band edges", "of": {"face": "(3 1 -1)", "terminations": ["As, with S at 0.28 Å beneath it as cut", "Cl, with AsS2 at 0.69 Å beneath it as cut"]}, "method": {"name": "r²SCAN on a slab", "program": "our DFT code"}, "notes": ["The cut isn't flat, but goes round some atoms.", "The cut breaks 6.4 Pr–S (2.81 to 3.13 Å), 1.6 Pr–Cl (2.92 to 2.96 Å), 0.8 As–S (2.27 Å) and 0.8 Pr–As (3.54 Å) bonds per nm², for the two new faces together.", "The slab's two sides differ, so its energy and stress are their means, and any pair of numbers is in the order of the terminations.", "The slab is bare and stoichiometric. A learned potential (PET-OMat) chose its cut.", "The remaining notes are on the crystal's structure and ground state.", "Pr is calculated as trivalent, with its 4f electrons held in the core, so their moment and levels are left out. Its PAW file is pslibrary's, regenerated with an added f projector that was set by agreement with VASP.", "The gap in r²SCAN is usually too narrow, but the 4f levels that are left out, above all Pr's and Tb's, can really lie inside a wide gap, and make the real one narrower still."], "caution": "Some of these results are doubtful; see the notes after them.", "values": {"mean_surface_energy_J_per_m2": null, "ionisation_energy_eV": null, "electron_affinity_eV": null}, "structure": {"cell": {"a": 22.158, "b": 6.982, "c": 7.1, "beta": 98.95}, "sites": [["Pr", "4a", 0, 0.2025, 0], ["Pr", "4a", 0.1533, 0.208, 0.6494], ["Pr", "4a", 0.2997, 0.2105, 0.1339], ["As", "4a", 0.4536, 0.1902, 0.9435], ["S", "4a", 0.0304, 0.4235, 0.6646], ["S", "4a", 0.0736, 0.0546, 0.3287], ["S", "4a", 0.2295, 0.0553, 0.3947], ["S", "4a", 0.3864, 0.0499, 0.4705], ["S", "4a", 0.4187, 0.4164, 0.1294], ["Cl", "4a", 0.1606, 0.3925, 0.0153], ["Cl", "4a", 0.2845, 0.3993, 0.7682]], "relaxed_in": "r²SCAN", "starting_structure": "a calculated one from the Materials Project", "slab": {"atoms": 110, "thickness_A": 21.6, "surface_cell": {"a": 9.96, "b": 12.68, "gamma": 83.7}}}, "ground_state": {"method": "r²SCAN", "program": "our DFT code", "energy_above_hull_meV_per_atom": 0, "magnetic_order_without_4f_moments": "none"}, "notes_on_the_results": {"notes": ["As cut, the slab has an electric field inside, from a polar cut or from charge that passes between its sides, and it wasn't relaxed. Another termination of this face needn't have one. Such a field tilts a slab's levels, and makes its energy depend on its thickness. So its figures are unreliable, and none is given as a value."], "on_the_method": {"known_error": "None applies, since it gives no value."}}, "run_times": {"this_property": ["The learned potential PET-OMat, first guess at the structure, which DFT may not use (22 atoms): 10 s on 4 vCPUs (Intel Xeon).", "The learned potential PET-OMat, screening and relaxations of candidate slabs, 6 runs (at most 128 atoms): from 71 s (1 face) to 7.3 min (14 faces) on 16 vCPUs (AMD EPYC), summing to 17 min.", "Our DFT code, r²SCAN single point, 29 runs: from 22 s (44 atoms, 16 k-points) to 9.1 min (132 atoms, 20 k-points, cell with vacuum) on 16 vCPUs (AMD EPYC), summing to 54 min.", "Our DFT code, r²SCAN single point, 6 runs (22 atoms): from 23 s to 34 s (both of those: 24 k-points) on 4 vCPUs (AMD EPYC), summing to 2.8 min.", "Our DFT code, r²SCAN relaxation in a fixed cell, 4 runs (3 k-points, cell with vacuum): from 57 s (66 atoms, 6 steps) to 2.0 min (110 atoms, 9 steps) on 16 vCPUs (AMD EPYC), summing to 5.8 min.", "Our DFT code, r²SCAN single point with band energies, 2 runs (110 atoms, 3 k-points, bands at 11 k-points, cell with vacuum): 2.7 to 3.0 min each on 16 vCPUs (AMD EPYC).", "Our DFT code, r²SCAN single point with band energies, 2 runs (22 atoms, bands at 1 k-point): 19 s (15 k-points) and 21 s (25 k-points) on 4 vCPUs (AMD EPYC).", "Our DFT code, HSE06 single point with band energies (22 atoms, 25 k-points, bands at 3 k-points): 4.2 min on 32 vCPUs (AMD EPYC).", "Our DFT code, HSE06 single point, 2 runs (66 atoms, 2 k-points, cell with vacuum): 11 to 14 min each on 32 vCPUs (AMD EPYC).", "Together these used 38 vCPU-hours.", "These runs were for 12 cuts of its faces together."]}}